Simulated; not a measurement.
{"formula": "Li3Pu3SnS8", "space_group": "R-3m", "property": "orbital make-up of the electronic states", "method": {"name": "r²SCAN, with Löwdin's projections of the states", "program": "our DFT code", "known_error": "In our tests on 61 crystals, our DFT code and VASP agreed within 0.05 eV on a centre and 1 point on a share nine times in ten, but another choice of orbitals often changes a share by 10 to 60% of itself, and typically moves a centre by 0.1 eV, or by 0.3 for an early metal's d and 0.7 for a metal's p."}, "notes": ["Our DFT code projects the states on free atoms' orbitals, made orthogonal by Löwdin's method, and our own script averages over energy, so counts and shares are approximate.", "A shell's centre is the mean energy of the middle 80% of its filled states, over all its element's atoms, and its marks are the means around their 10% and 90% points. Its count includes its share of the bonds, so a formally empty shell has one too.", "Energies are from the Fermi level, and states are counted down to −12 eV, or −17 for Pu 6d, Sn 5s, Sn 5p and S 3p. A shell may have gaps between its marks, so its centre is a mean and needn't be a level. Weight in a distant band can pull a mark far out, and the centre too.", "In reality the 5f states of Pu are much changed by spin–orbit coupling and by correlation, which are left out, so their figures are only a rough guide.", "Densities of states are of both spins, and are converged to about 5%, except beside narrow peaks and in dips. Those at the Fermi level are averaged over about 0.1 eV, so beside a steep edge they take in its tail.", "The rest of the states lies in shells that aren't named, such as most elements' outer s, or in no orbital, as between the atoms. Most metals' empty p shells aren't projected on, so their neighbours' counts and shares take in part of that weight.", "The d shell of Pu is wide enough to take in part of the neighbours' states, so its weight in the filled states and at the Fermi level can be too high.", "These states are calculated without spin–orbit coupling, which would split Sn 5p.", "The remaining notes are on the crystal's structure and ground state.", "A partly filled 5f shell has several states in r²SCAN, and a calculation can end in one that is up to 0.1 eV per atom above the lowest, with another gap and another ranking of the magnetic orders.", "r²SCAN puts the filled 5f levels of plutonium too high and the empty ones too low, which can close a gap, and then makes its magnetic order unreliable.", "r²SCAN can give a metal moments that are too large, or that the real one lacks, and can choose the wrong order."], "caution": "The crystal's structure or ground state is in some doubt; see the notes after the results.", "structure": {"cell": {"a": 7.966, "c": 18.332}, "sites": [["Li", "9d", 0.5, 0, 0.5], ["Pu", "9e", 0.5, 0, 0], ["Sn", "3a", 0, 0, 0], ["S", "6c", 0, 0, 0.2494], ["S", "18h", 0.1548, 0.8452, 0.0807]], "relaxed_in": "r²SCAN", "starting_structure": "a calculated one from the Alexandria database"}, "values": {"filled_shells": {"Pu 6d": {"electrons_per_atom": 2.0, "centre_eV": null, "lower_mark_eV": null, "upper_mark_eV": -2.2}, "Pu 5f": {"electrons_per_atom": 5.3, "centre_eV": -0.9, "lower_mark_eV": -2.4, "upper_mark_eV": -0.2}, "Sn 5s": {"electrons_per_atom": 1.2, "centre_eV": -8.41, "lower_mark_eV": -13.8, "upper_mark_eV": -5.1}, "Sn 5p": {"electrons_per_atom": 1.9, "centre_eV": null, "lower_mark_eV": null, "upper_mark_eV": -3.5}, "S 3p": {"electrons_per_atom": 4.7, "centre_eV": -3.07, "lower_mark_eV": -4.6, "upper_mark_eV": -1.9}}, "states_at_the_fermi_level_per_eV_per_atom": null, "mean_states_per_eV_per_atom_in_ranges_from_the_fermi_level": {"−1.5 to 0 eV": 0.67, "−0.3 to 0 eV": 0.69, "0 to 0.3 eV": 0.061, "0 to 1.5 eV": 0.36}, "shares_at_the_fermi_level_percent": {"Pu 5f": 91, "S 3p": 4, "Pu 6d": 3, "Sn 5s": 2, "the rest": 1}, "states_at_the_fermi_level_per_eV_per_atom_of_its_element": null}, "ground_state": {"method": "r²SCAN", "program": "our DFT code", "energy_above_hull_meV_per_atom": 37, "magnetic_order": "ferromagnetic", "kind_of_order_is_decided_in_this_method": false}, "notes_on_the_results": {"notes": ["Part of Pu 6d lies far down, among the s bands, which pull its lower mark down to −13.0 eV, and can pull its centre too, which comes out at −5.37 eV, so neither is given as a value.", "Part of Sn 5p lies far down, among the s bands, which pull its lower mark down to −13.0 eV, and can pull its centre too, which comes out at −6.52 eV, so neither is given as a value.", "No value is given for the states at the Fermi level, since the states vary too steeply with energy there for an average to describe them.", "Within 1.5 eV of the Fermi level the density of states, per eV and atom and averaged over about 0.1 eV, is highest (1.21) at −1.10 eV. It stays above half of that from −1.28 to −0.78 eV. Unaveraged, it is under 0.002, as in a gap or a very light band, from about −1.69 to −1.24 eV.", "The remaining notes are on the crystal's structure and ground state.", "The ground state's moments on plutonium are the spins alone, without the orbital moments that spin–orbit coupling brings. The real moments on plutonium, and their order, may be quite different, or they may vanish.", "The magnetic order is undecided, since the lowest states are too close to rank with confidence."]}, "run_times": {"this_property": ["Our DFT code, r²SCAN single point with density of states (15 atoms, 6×6×6 k-mesh, 10×10×10 k-mesh for the density of states, spin-polarised): 2.1 min on 16 vCPUs (Intel Xeon)."]}}